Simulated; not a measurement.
{"formula": "CsVOF3", "space_group": "Pbam", "property": "band gap", "method": {"name": "HSE06, without phonons or spin–orbit coupling", "program": "dft", "known_error": "In our tests on seven magnetic oxides of Ti or V, HSE06's gap was 0.9 to 2.2 eV wider than the measured one."}, "notes": ["Whether the gap is direct is judged in the zone of the magnetic cell, which is twice as large as the crystal's primitive cell and folds its bands.", "Excitations within a partly filled d shell can absorb light far below this gap.", "The remaining notes are on the crystal's structure and ground state.", "r²SCAN+U can choose the wrong magnetic order, or give one to a crystal that really has none.", "A U can give moments to a compound with one d electron that really has none, as it does the metal SrVO₃, and VO₂, whose ions really pair."], "structure": {"cell": {"a": 9.118, "b": 11.584, "c": 3.909}, "sites": [["Cs", "4g", 0.007, 0.1981, 0], ["V", "4h", 0.1777, 0.5317, 0.5], ["O", "4h", 0.165, 0.9703, 0.5], ["F", "4g", 0.1517, 0.5455, 0], ["F", "4h", 0.0451, 0.3999, 0.5], ["F", "4h", 0.2245, 0.6898, 0.5]], "relaxed_in": "r²SCAN+U (U = 1 eV on V)", "starting_structure": "a measured one from the Crystallography Open Database"}, "values": {"band_gap_eV": 4.34, "gap_type": "direct", "least_direct_gap_eV": 4.34, "sizes_of_the_largest_moments_within_atomic_spheres_μB": {"V": 0.73, "O": 0.11}}, "ground_state": {"method": "r²SCAN+U", "program": "dft", "energy_above_hull_meV_per_atom": 0, "band_gap_eV": 2.51, "magnetic_order": "antiferromagnetic"}, "run_times": {"this_property": ["HSE06 single point with band energies (48 atoms, 12 k-points, bands at 4 k-points, spin-polarised): 1.8 min on 32 vCPUs (AMD EPYC)."]}}